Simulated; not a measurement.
{"material": "In4PbBi3", "space_group": "I4/mcm (140)", "method": "Plane-wave PAW DFT in our DFT code, on a perfect, fully ordered crystal, which may really be disordered, or stable only at another pressure or temperature. The main method, r²SCAN, relaxed it at 0 K within its space group, and searched its primitive cell for a lower electronic or magnetic state. Its Fermi surface is in r²SCAN, PBEsol, LAK (the meta-GGA of Lebeda, Aschebrock and Kümmel), HSE06 and r²SCAN with spin–orbit coupling, all from that structure and any moments, with no further search. Spin–orbit coupling is left out unless it's named. The interpolated bands were cut into sheets at a row of energies, for a thermal mean at 295 K, and Chambers's formula was summed over the electrons' semiclassical orbits on them, without magnetic breakdown. Except in any section on phonons, the scattering isn't calculated. Every state is assumed to have either the same mean free path λ or the same relaxation time, whose size then cancels from the weak-field Hall coefficient. In r²SCAN, PBEsol, LAK, HSE06 and r²SCAN with spin–orbit coupling the sheets are the program's coarser ones, since the run with the usual ones failed. The Hall tensors for assumed scattering in r²SCAN, PBEsol, LAK, HSE06 and r²SCAN with spin–orbit coupling, at 295 K, and any bands' parts of them, come instead from further runs, in which our own code summed the weak-field limit of Chambers's formula over the sheets' triangles, with no orbits. Those sheets were cut at the usual accuracy. In r²SCAN with spin–orbit coupling that sum took a denser row of energies, since its terms change sharply with energy.", "definitions": "The Hall tensor R is that of E = (R B) × J, and is negative for electrons. Its mean is a third of its trace. The Hall density is 1/|eR|, from that mean, and counts the carriers only for a single round pocket. ρλ is the resistivity times an equal path, and its mean is that of the mean conductivity. The Hall mobility is the size of the mean R over the mean resistivity, so in an anisotropic metal it mixes directions. It's left out where the anisotropy is extreme, or puts it above the mobility for every choice of axes. The ballistic conductance is per area of the named plane. x lies along a, y in the plane of a and b, and z at right angles to both.", "tests": "Our tests, as shares of a Hall tensor's largest component (or of 0.5e-10 m³/C, if that is more), for assumed scattering: in the main method, finer meshes and sheets moved about 4,000 metals' tensors at 0 K by a median 0.3%, about one in 100 by over 10%, and the worst by 56%. Our own sum over the triangles stands in for the orbits where the usual sheets failed, where ρλ differs over tenfold between directions, or where the tensors at 0 and 295 K lie very far apart. In PBEsol, VASP with BoltzTraP2 repeated 131 cells of up to 8 atoms within a median 2.5% for equal paths and 5% for equal times, though a tenth were over about 20% off, and the worst 73%. The finer settings moved the mean transverse magnetoresistance at 100 T nm by a median 0.3% of itself and up to 20%, where it's over 0.001%. HSE06's k-mesh is twice as coarse as the others', and neither it nor the phonons' meshes were tested.", "lab_check": "Our Hall coefficients missed their lab check, which was fixed beforehand for equal paths. In 15 nonmagnetic compounds at room temperature, two of them silicides and none an aluminide, the main method's differed from the measured ones by a median 59%, with one sign wrong, and 5 of 14 elements' signs were wrong too. For equal times the compounds' differed by 57%, with no sign wrong. With the phonons' own scattering they differed by 39%, with no sign wrong, in the 14 that gave a value. Most of the measurements are of films or were read off figures, and three doubtful ones were left out. Other studies of three of our worst misses, which we looked for only afterwards, differ from those used by up to tenfold and lie nearer to ours, so these figures may overstate our errors up to twofold.", "doubts": ["Dispersion may matter to its structure, and was left out, so any weakly bound layers or chains may lie too far apart.", "Some of these results are doubtful; see the notes after them."], "with_the_phonons'_scattering": "Its phonons weren't calculated, so its stability is unchecked too.", "Hall_coefficient_at_295_K_for_assumed_scattering_1e-10_m3_C": {"r²SCAN": {"equal_mean_free_paths": {"field along a": 11.9, "field along c": 3.12, "mean": 8.95}, "equal_relaxation_times": {"field along a": 12.0, "field along c": 5.91, "mean": 9.95}}, "PBEsol": {"equal_mean_free_paths": {"field along a": 8.43, "field along c": 3.41, "mean": 6.75}, "equal_relaxation_times": {"field along a": 10.2, "field along c": 5.53, "mean": 8.65}}, "LAK": {"equal_mean_free_paths": {"field along a": 13.8, "field along c": 3.41, "mean": 10.3}, "equal_relaxation_times": {"field along a": 13.2, "field along c": 6.02, "mean": 10.8}}, "HSE06": {"equal_mean_free_paths": {"field along a": 12.4, "field along c": 3.76, "mean": 9.52}, "equal_relaxation_times": {"field along a": 12.2, "field along c": 6.05, "mean": 10.2}}, "r²SCAN with spin–orbit coupling": {"equal_mean_free_paths": {"field along a": 1.38, "field along c": 1.02, "mean": 1.26}, "equal_relaxation_times": {"field along a": 5.47, "field along c": 2.33, "mean": 4.42}}}, "its_mean_for_equal_paths": {"sign": "All 5 methods with a value have it positive, though they share that assumption.", "range_across_methods_1e-10_m3_C": 9.04, "as_percent_of_their_mean_size": 120.0}, "from_that_mean": {"r²SCAN": {"sign": "as of holes", "Hall_density_1e22_per_cm3": 0.697, "Hall_density_per_atom": 0.208, "Hall_mobility_for_each_nm_of_path_cm2_V_s": 3.88}, "PBEsol": {"sign": "as of holes", "Hall_density_1e22_per_cm3": 0.924, "Hall_density_per_atom": 0.276, "Hall_mobility_for_each_nm_of_path_cm2_V_s": 2.98}, "LAK": {"sign": "as of holes", "Hall_density_1e22_per_cm3": 0.603, "Hall_density_per_atom": 0.18, "Hall_mobility_for_each_nm_of_path_cm2_V_s": 4.46}, "HSE06": {"sign": "as of holes", "Hall_density_1e22_per_cm3": 0.655, "Hall_density_per_atom": 0.195, "Hall_mobility_for_each_nm_of_path_cm2_V_s": 4.04}, "r²SCAN with spin–orbit coupling": {"sign": "as of holes", "Hall_density_1e22_per_cm3": 4.96, "Hall_density_per_atom": 1.48, "Hall_mobility_for_each_nm_of_path_cm2_V_s": 0.349}}, "by_band_in_r²SCAN_for_equal_paths": {"about": "The bands near the Fermi level, upwards in energy, but for those with next to no part. Two that a screw axis sticks together on a face of the zone count as one.", "bands": [{"percent_of_the_conductivity": 1.8, "part_of_the_mean_Hall_coefficient_1e-10_m3_C": 0.836}, {"percent_of_the_conductivity": 7.6, "part_of_the_mean_Hall_coefficient_1e-10_m3_C": 4.22}, {"percent_of_the_conductivity": 43.4, "part_of_the_mean_Hall_coefficient_1e-10_m3_C": 10.5}, {"percent_of_the_conductivity": 45.3, "part_of_the_mean_Hall_coefficient_1e-10_m3_C": -4.13}, {"percent_of_the_conductivity": 2.0, "part_of_the_mean_Hall_coefficient_1e-10_m3_C": -2.43}]}, "magnetoresistance": {"about": "The rise of the resistivity in a field, in % and to no finer than 0.001, for equal paths. It depends only on the field times the path. A mean is over fields and currents along x, y and z. These values have no lab check.", "transverse_mean": {"r²SCAN": {"100 T nm": 8.8, "1000 T nm": 140.0}, "PBEsol": {"100 T nm": 9.0, "1000 T nm": 150.0}, "LAK": {"100 T nm": 8.9, "1000 T nm": 140.0}, "HSE06": {"100 T nm": 8.7, "1000 T nm": 140.0}, "r²SCAN with spin–orbit coupling": {"100 T nm": 5.6, "1000 T nm": 120.0}}, "longitudinal_mean": {"r²SCAN": {"100 T nm": 4.4, "1000 T nm": 50.0}, "PBEsol": {"100 T nm": 4.5, "1000 T nm": 52.0}, "LAK": {"100 T nm": 4.5, "1000 T nm": 49.0}, "HSE06": {"100 T nm": 4.3, "1000 T nm": 49.0}, "r²SCAN with spin–orbit coupling": {"100 T nm": 2.4, "1000 T nm": 32.0}}, "in_r²SCAN_at_100_T_nm": {"field along x": {"current along x": 3.5, "current along y": 5.0, "current along z": 12.0}, "field along y": {"current along x": 5.0, "current along y": 3.5, "current along z": 12.0}, "field along z": {"current along x": 9.3, "current along y": 9.3, "current along z": 6.0}}}, "Fermi_surface": {"r²SCAN": {"rho_lambda_1e-16_ohm_m2": {"along a": 17.9, "along c": 55.0, "mean": 23.1}, "mean_speed_1e5_m_s": 6.94, "ballistic_conductance_1e15_S_m2": {"(001)": 0.181, "(100)": 0.387, "(110)": 0.364, "(101)": 0.344, "(111)": 0.345}}, "PBEsol": {"rho_lambda_1e-16_ohm_m2": {"along a": 17.9, "along c": 47.9, "mean": 22.7}, "mean_speed_1e5_m_s": 6.58, "ballistic_conductance_1e15_S_m2": {"(001)": 0.199, "(100)": 0.388, "(110)": 0.368, "(101)": 0.348, "(111)": 0.35}}, "LAK": {"rho_lambda_1e-16_ohm_m2": {"along a": 17.8, "along c": 58.1, "mean": 23.2}, "mean_speed_1e5_m_s": 7.03, "ballistic_conductance_1e15_S_m2": {"(001)": 0.173, "(100)": 0.386, "(110)": 0.364, "(101)": 0.343, "(111)": 0.345}}, "HSE06": {"rho_lambda_1e-16_ohm_m2": {"along a": 18.3, "along c": 56.0, "mean": 23.6}, "mean_speed_1e5_m_s": 7.5, "ballistic_conductance_1e15_S_m2": {"(001)": 0.176, "(100)": 0.378, "(110)": 0.357, "(101)": 0.337, "(111)": 0.339}}, "r²SCAN with spin–orbit coupling": {"rho_lambda_1e-16_ohm_m2": {"along a": 29.8, "along c": 61.8, "mean": 36.0}, "mean_speed_1e5_m_s": 4.19, "ballistic_conductance_1e15_S_m2": {"(001)": 0.143, "(100)": 0.239, "(110)": 0.227, "(101)": 0.218, "(111)": 0.216}}}, "at_0_K": {"Hall_coefficient_1e-10_m3_C": {"r²SCAN": {"equal_mean_free_paths": {"field along a": 19.7, "field along c": 3.77, "mean": 14.4}, "equal_relaxation_times": {"field along a": 16.5, "field along c": 5.97, "mean": 13.0}}}, "largest_change_of_a_component_with_finer_meshes_and_sheets_in_r²SCAN": {"equal_mean_free_paths": {"1e-10_m3_C": 0.05, "percent_of_the_largest_component": 0.3}, "equal_relaxation_times": {"1e-10_m3_C": 0.021, "percent_of_the_largest_component": 0.1}}}, "copper_calculated_likewise": {"Hall_coefficient_at_295_K_1e-10_m3_C": {"with_the_phonons'_scattering": {"r²SCAN": -0.399, "PBEsol": -0.389, "RPBE": -0.477}, "equal_mean_free_paths": {"r²SCAN": -0.357, "PBEsol": -0.358, "LAK": -0.35, "HSE06": -0.375}, "equal_relaxation_times": {"r²SCAN": -0.452, "PBEsol": -0.453, "LAK": -0.444, "HSE06": -0.472}}, "transverse_magnetoresistance_at_100_T_nm_percent": {"r²SCAN": 0.027, "PBEsol": 0.027, "LAK": 0.027, "HSE06": 0.028}}, "structure_in_r²SCAN": {"conventional_cell": {"lengths_A": [8.4729, 8.4729, 13.2855], "angles_deg": [90.0, 90.0, 90.0]}, "primitive_vectors_A": [[-4.2365, 4.2365, 6.6428], [4.2365, -4.2365, 6.6428], [4.2365, 4.2365, -6.6428]], "fractional_sites": [["In", 0.8151, 0.3151, 0.7958], ["In", 0.5193, 0.0193, 0.2042], ["In", 0.3151, 0.5193, 0.5], ["In", 0.0193, 0.8151, 0.5], ["In", 0.9807, 0.1849, 0.5], ["In", 0.6849, 0.4807, 0.5], ["In", 0.4807, 0.9807, 0.7958], ["In", 0.1849, 0.6849, 0.2042], ["Pb", 0.0, 0.0, 0.0], ["Pb", 0.5, 0.5, 0.0], ["Bi", 0.25, 0.25, 0.0], ["Bi", 0.75, 0.75, 0.0], ["Bi", 0.8567, 0.3567, 0.2135], ["Bi", 0.1433, 0.6433, 0.7865], ["Bi", 0.3567, 0.1433, 0.5], ["Bi", 0.6433, 0.8567, 0.5]]}, "notes_on_the_results": {"doubts": ["In HSE06 the program warned of a possible lower state, with a gap or unpaired spins, though true metals can get that warning too. None was searched for.", "In r²SCAN its ρλ differs 3.1-fold between directions, so a polycrystal's Hall coefficient can lie far from this mean."]}, "run_times": ["r²SCAN relaxation of the crystal, with a search for lower electronic states, in our DFT code (16 atoms): 797 s on 32 vCPUs (Intel Xeon).", "r²SCAN Fermi sheets at 295 K, with their orbits in a magnetic field, in our DFT code, in which at least one calculation stopped for want of memory, 2 runs: 150 to 250 s each on 16 vCPUs (AMD EPYC, Intel Xeon).", "r²SCAN Fermi sheets at 295 K, with their orbits in a magnetic field, in our DFT code (16 atoms): 508 s on 32 vCPUs (AMD EPYC 9755).", "r²SCAN Fermi sheets at 0 K, with their orbits in a magnetic field, in our DFT code, 2 runs (16 atoms): 217 to 456 s each on 16 vCPUs (Intel Xeon).", "PBEsol Fermi sheets at 295 K, with their orbits in a magnetic field, in our DFT code, in which at least one calculation stopped for want of memory, 2 runs: 117 to 440 s each on 16 vCPUs (AMD EPYC, Intel Xeon).", "PBEsol Fermi sheets at 295 K, with their orbits in a magnetic field, in our DFT code (16 atoms): 329 s on 32 vCPUs (AMD EPYC 9755).", "LAK Fermi sheets at 295 K, with their orbits in a magnetic field, in our DFT code, in which at least one calculation stopped for want of memory, 2 runs: 104 to 211 s each on 16 vCPUs (AMD EPYC, Intel Xeon).", "LAK Fermi sheets at 295 K, with their orbits in a magnetic field, in our DFT code (16 atoms): 173 s on 32 vCPUs (Intel Xeon).", "HSE06 Fermi sheets at 295 K, with their orbits in a magnetic field, in our DFT code, in which at least one calculation stopped for want of memory, 2 runs: 120 to 287 s each on 16 vCPUs (Intel Xeon).", "HSE06 Fermi sheets at 295 K, with their orbits in a magnetic field, in our DFT code (16 atoms): 123 s on 32 vCPUs (AMD EPYC).", "r²SCAN with spin–orbit coupling Fermi sheets at 295 K, with their orbits in a magnetic field, in our DFT code, in which at least one calculation stopped for want of memory: 900 s on 16 vCPUs (Intel Xeon).", "r²SCAN with spin–orbit coupling Fermi sheets at 295 K, with their orbits in a magnetic field, in our DFT code (16 atoms): 207 s on 16 vCPUs (AMD EPYC).", "r²SCAN Fermi sheets at 295 K, for the sum over their triangles, in our DFT code, in which at least one calculation stopped for want of memory: 113 s on 16 vCPUs (AMD EPYC).", "r²SCAN Fermi sheets at 295 K, for the sum over their triangles, in our DFT code, in which at least one calculation stopped for want of memory: 128 s on 32 vCPUs (AMD EPYC).", "r²SCAN Fermi sheets at 295 K, for the sum over their triangles, in our DFT code (16 atoms): 1,285 s on 32 vCPUs (AMD EPYC).", "PBEsol Fermi sheets at 295 K, for the sum over their triangles, in our DFT code, in which at least one calculation stopped for want of memory: 117 s on 16 vCPUs (Intel Xeon 6975P-C).", "PBEsol Fermi sheets at 295 K, for the sum over their triangles, in our DFT code, in which at least one calculation stopped for want of memory: 144 s on 32 vCPUs (AMD EPYC).", "PBEsol Fermi sheets at 295 K, for the sum over their triangles, in our DFT code (16 atoms): 1,630 s on 32 vCPUs (AMD EPYC).", "LAK Fermi sheets at 295 K, for the sum over their triangles, in our DFT code, in which at least one calculation stopped for want of memory: 202 s on 16 vCPUs (Intel Xeon).", "LAK Fermi sheets at 295 K, for the sum over their triangles, in our DFT code, in which at least one calculation stopped for want of memory: 171 s on 32 vCPUs (Intel Xeon).", "LAK Fermi sheets at 295 K, for the sum over their triangles, in our DFT code (16 atoms): 912 s on 32 vCPUs (AMD EPYC).", "HSE06 Fermi sheets at 295 K, for the sum over their triangles, in our DFT code, in which at least one calculation stopped for want of memory: 356 s on 16 vCPUs (AMD EPYC 9755).", "HSE06 Fermi sheets at 295 K, for the sum over their triangles, in our DFT code, in which at least one calculation stopped for want of memory: 303 s on 32 vCPUs (Intel Xeon).", "HSE06 Fermi sheets at 295 K, for the sum over their triangles, in our DFT code (16 atoms): 2,041 s on 32 vCPUs (AMD EPYC).", "r²SCAN with spin–orbit coupling Fermi sheets at 295 K, for the sum over their triangles, in our DFT code, in which at least one calculation stopped for want of memory, 2 runs: 189 to 255 s each on 16 vCPUs (AMD EPYC, Intel Xeon).", "r²SCAN with spin–orbit coupling Fermi sheets at 295 K, for the sum over their triangles, in our DFT code, 2 runs (16 atoms): 853 to 2,558 s each on 32 vCPUs (AMD EPYC)."]}